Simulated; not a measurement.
{"formula": "Nb3Br8", "space_group": "R-3m", "property": "relaxed structure and ground state", "method": {"name": "BLYP", "program": "dft", "in_general": "The crystal is relaxed with density functional theory in a plane-wave PAW code, using BLYP, a GGA functional, with spin. DFT starts from a learned potential's guess (PET-MAD or PET-OMat) where that lies near the starting structure, and from the starting structure too where the guess goes far. A few collinear magnetic orders are tried wherever a moment survives, and the relaxation keeps the starting symmetry unless such an order lowers it. All this is at 0 K, for perfectly ordered crystals, without zero-point energy, spin–orbit coupling, a Hubbard U or long-range dispersion forces."}, "caution": "Some of these results are doubtful; see the notes after them.", "structure": {"cell": {"a": 7.323, "c": 72.672}, "sites": [["Nb", "18h", 0.1338, 0.8662, 0.4134], ["Br", "6c", 0, 0, 0.2335], ["Br", "6c", 0, 0, 0.3856], ["Br", "18h", 0.1658, 0.8342, 0.9398], ["Br", "18h", 0.1636, 0.8364, 0.562]], "relaxed_in": "BLYP", "starting_structure": "a measured one from the Crystallography Open Database", "before_relaxation": {"space_group": "R-3m", "cell": {"a": 7.08, "c": 38.975}, "sites": [["Nb", "18h", 0.1357, 0.8643, 0.4159], ["Br", "6c", 0, 0, 0.2152], ["Br", "6c", 0, 0, 0.3648], ["Br", "18h", 0.163, 0.837, 0.9545], ["Br", "18h", 0.1663, 0.8337, 0.5398]]}}, "values": {"volume_Å3_per_atom": 51.14, "density_g_per_cm3": 2.71, "formation_energy_eV_per_atom": -0.968, "band_gap_eV": 0.3, "least_direct_gap_eV": 0.38, "magnetic_order": "antiferromagnetic", "net_spin_moment_μB_per_formula_unit": 0.0, "largest_atomic_spin_moment_μB": 0.2}, "measured": ["The calculation began from the structure of COD 1539108 (Journal of the Less-Common Metals 11, 31, 1966)."], "notes_on_the_results": {"notes": ["Relaxed Nb₃Br₈: space group R-3m, 22 atoms in the primitive cell, 51.14 Å³ per atom, 2.71 g/cm³", "Neighbours: Nb has 6 Br at 2.62 to 2.91 Å and 2 Nb at 2.94 Å [NbBr₆ octahedron, uneven bonds, angles 78 to 111°]. Br1 has 3 Nb at 2.91 Å. Br2 has 3 Nb at 2.64 Å. Br3 has 2 Nb at 2.76 Å (105° apart). Br4 has 2 Nb at 2.62 Å (68° apart).", "The strongest bonds, judged by their lengths, form layers.", "DFT ends in this structure from a learned potential's guess, which lay near the starting structure.", "Formation energy: −0.968 eV per atom, from bcc Nb (space group Im-3m) and solid Br₂ (space group Cmce).", "Magnetism: undecided, since the lowest states are too close to rank with confidence. One has a net moment of 1.0 μB per formula unit, and the results here are for another, which is antiferromagnetic, with no net moment. Spins are parallel out to 10.26 Å, and opposed in all of the Nb–Nb pairs at 11.67 Å and in none at 11.71 Å. The spins form alternating (001) layers, 11.6 to 12.6 Å apart. The moments within atomic spheres, whose radii are about 0.4 of each atom's shortest bond and so grow with it, are Nb ±0.20 μB.", "This is the lowest state found from 23 collinear starts. On the structure relaxed from parallel spins, rougher runs with fewer k-points give the states these energies in meV per Nb, by the share of Nb–Nb pairs that are opposed: this order (none at 4.38 Å, all at 11.32 Å and all at 12.49 Å), −24; none at 4.38 Å, none at 11.32 Å and all at 12.49 Å, −24; parallel, −24; none at 4.38 Å, all at 11.32 Å and none at 12.49 Å, −24; no moments, 0. With each relaxed and with the full k-points, this state lies within 0.1 meV per Nb of parallel spins. The list leaves out further states, from −24 up. In the list, the state at 0 is a metal.", "Band gap (BLYP): 0.30 eV, indirect, from the zone-boundary point k = (0, 0, 1.5) to the zone-boundary point k = (0.5, 0, 0.5). The least direct gap is 0.38 eV, at a point near k = (0.33, 0.33, 0). Here k is in the reciprocal axes of the conventional cell."], "on_the_method": {"caveats": ["Its layers, chains or molecules are all but unbound in this functional, so its volume probably depends on where the relaxation stopped."]}}, "run_times": {"this_calculation": ["BLYP single point, 14 runs (22 atoms): from 7 s (16 k-points, cell with vacuum, light settings) to 18 s (32 k-points, spin-polarised, light settings) on 4 vCPUs (AMD EPYC), summing to 3.2 min.", "BLYP single point, 11 runs (spin-polarised, light settings): from 8 s (44 atoms, 16 k-points, cell with vacuum) to 24 s (44 atoms, 16 k-points) on 16 vCPUs, summing to 2.4 min.", "BLYP relaxation (22 atoms, 32 k-points, 28 steps): 2.4 min on 4 vCPUs (AMD EPYC).", "BLYP relaxation, 4 runs (22 atoms): from 8 s (100 k-points, 2 steps) to 74 s (49 k-points, spin-polarised, cell with vacuum, 7 steps) on 16 vCPUs (AMD EPYC), summing to 2.0 min.", "BLYP single point with band energies, 2 runs (22 atoms, 49 k-points, spin-polarised, cell with vacuum): 35 s (bands at 43 k-points) and 39 s (bands at 35 k-points) on 16 vCPUs (AMD EPYC).", "Together these used 1.9 vCPU-hours."]}}